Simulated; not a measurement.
{"formula": "NaYMgWO6", "space_group": "P2_1", "property": "spontaneous polarisation and its reversal", "method": {"name": "r²SCAN, by the Berry phase along a path from a relaxed non-polar structure, at 0 K", "program": "The DFT code, with our own scripts for that structure, the path, the branch and the barrier", "known_error": "In our tests on 22 ferroelectric phases, the polarisation at 0 K was typically 28% from the one measured at finite temperature and usually too high, by half or more in all five with barriers under 5 meV per atom. At worst it was 6.6 times the measured one in SrBi₂Ta₂O₉ and 3.5 times in Sn₂P₂S₆, or 1.9 and 2.3 times other published values, which we took up only after seeing those misses. No measurement tests the barrier or the field."}, "notes": ["The polarisation is the change from the reference, a non-polar structure halfway to the reversed crystal, on the one branch that the Berry phase follows over 7 points of a path from there to the crystal, which are interpolated and not relaxed. It is the charge that this route carries, and one that moves other atoms, or turns whole molecules, can give another size or the opposite sign.", "The reference was relaxed with its symmetry held, and is given with its own axes, origin and order of sites.", "The reference is the top of the path. Another route could be easier.", "The ideal field comes from the path's steepest slope of the energy against the polarisation, with the whole crystal turning over at once. Real crystals switch at far lower fields, by moving the walls between domains, if they don't break down first.", "Of six far references that were found, DFT was given only the two that a learned potential, PET-OMat, chose after relaxing each itself. No value here is the potential's.", "References were sought only in the crystal's primitive cell. An antipolar order that needs a larger cell wasn't tried, and could lie far lower, even below the crystal.", "The values leave out spin–orbit coupling.", "The remaining notes are on the crystal's structure and ground state.", "In a wide-gap oxide of Ti, V, Nb, Ta, Mo or W, the gap in r²SCAN is typically 0 to 15% below the measured edge of absorption, by our tests."], "caution": "Some of these results are doubtful; see the notes after them.", "values": {"spontaneous_polarisation_μC_per_cm2": 20.4, "switching_barrier_upper_bound_meV_per_atom": 33.6, "polar_well_depth_upper_bound_meV_per_atom": 33.6, "ideal_switching_field_upper_bound_MV_per_cm": 35.5, "its_components_along_the_axes_μC_per_cm2": {"b": 20.4}, "quanta_between_branches_μC_per_cm2": {"b": 38.6}, "shifts_along_the_polarisation_Å": {"Na": -0.15, "Y": 0.38, "Mg": 0.08, "W": 0.04, "O1": -0.34, "O2": -0.24, "O3": -0.15, "O4": 0.2, "O5": 0.25, "O6": 0.28}, "reference_band_gap_eV": 3.64, "reference_energy_above_the_crystal_meV_per_atom": 33.6, "reference_structure": {"space_group": "P2_1/m", "cell": {"a": 5.413, "b": 5.44, "c": 7.786, "beta": 90.76}, "sites": [["Na", "2e", 0.2294, 0.25, 0.0004], ["Y", "2e", 0.2663, 0.25, 0.4948], ["Mg", "2e", 0.7465, 0.25, 0.2474], ["W", "2e", 0.7567, 0.25, 0.7661], ["O", "2e", 0.6513, 0.25, 0.9869], ["O", "2e", 0.8567, 0.25, 0.5086], ["O", "4f", 0.0159, 0.5008, 0.2089], ["O", "4f", 0.4946, 0.5095, 0.3184]]}}, "structure": {"cell": {"a": 5.334, "b": 5.499, "c": 7.782, "beta": 90.32}, "sites": [["Na", "2a", 0.2471, 0, 0.0013], ["Y", "2a", 0.2636, 0.0967, 0.5007], ["Mg", "2a", 0.2499, 0.5414, 0.7527], ["W", "2a", 0.2392, 0.5346, 0.2363], ["O", "2a", 0.0529, 0.2153, 0.778], ["O", "2a", 0.075, 0.2346, 0.2172], ["O", "2a", 0.1469, 0.5009, 0.4955], ["O", "2a", 0.3272, 0.5637, 0.0117], ["O", "2a", 0.4418, 0.8129, 0.3132], ["O", "2a", 0.4665, 0.8375, 0.6868]], "relaxed_in": "r²SCAN", "starting_structure": "a calculated one from the Open Quantum Materials Database"}, "ground_state": {"method": "r²SCAN", "program": "dft", "energy_above_hull_meV_per_atom": 0, "magnetic_order": "none"}, "notes_on_the_results": {"notes": ["The shifts of the crystal's sites run from the reference to the crystal, and are measured from the mean of the O atoms. The largest shift in any direction is 0.51 Å, of O.", "The path has a gap at every point that was calculated.", "Another reference, in space group P42_12, lies 76.8 meV per atom above the crystal. Its unrelaxed path's barrier is 76.8 meV per atom. It gives the same polarisation.", "The search went on to far references, which take a large shear, or a shift of over 1.2 Å for some atom or 0.56 Å as a root mean square. Their paths' values are printed only for comparison, since a real crystal may well not switch by so long a route.", "A far one, in space group C222_1, lies 389 meV per atom above the crystal. Its unrelaxed path's barrier is 620 meV per atom, and it carries 37.5 μC/cm².", "A far one, in space group C222_1, lies 347 meV per atom above the crystal. Its unrelaxed path's barrier is 727 meV per atom, and it carries 37.5 μC/cm²."]}, "run_times": {"this_property": ["r²SCAN relaxation, 3 runs (20 atoms): from 12 s (36 k-points, 7 steps) to 18 s (48 k-points, 14 steps) on 16 vCPUs (AMD EPYC), summing to 45 s.", "r²SCAN relaxation, 4 runs (20 atoms, 36 k-points): from 15 s (2 steps) to 28 s (8 steps) on 4 vCPUs (AMD EPYC), summing to 85 s.", "r²SCAN single point (20 atoms, 200 k-points): 10 s on 16 vCPUs (AMD EPYC).", "r²SCAN single point, 2 runs (20 atoms): 25 s (160 k-points) and 26 s (144 k-points) on 4 vCPUs (AMD EPYC).", "r²SCAN single point with band energies, 4 runs (20 atoms, 36 k-points): from 9 s (bands at 96 k-points) to 13 s (bands at 70 k-points) on 16 vCPUs (AMD EPYC), summing to 43 s.", "r²SCAN single point with band energies, 6 runs (20 atoms, 36 k-points): from 12 s (bands at 7 k-points) to 28 s (bands at 29 k-points) on 4 vCPUs (AMD EPYC), summing to 1.7 min.", "r²SCAN single point with Berry-phase polarisation, 15 runs (20 atoms): from 19 s to 33 s (both of those: 100 k-points) on 4 vCPUs (AMD EPYC), summing to 6.8 min.", "r²SCAN single point with Berry-phase polarisation, 19 runs (20 atoms, 5×5×5 k-mesh): 9 to 14 s each on 16 vCPUs (AMD EPYC), summing to 3.7 min.", "The learned potential PET-OMat, screening of polarisation-switching paths (20 atoms, 6 paths): 46 s on 4 vCPUs (AMD EPYC).", "Together these used 2.2 vCPU-hours."]}}